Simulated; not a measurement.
{"film": "amorphous InGaZnO₄ of low density (5.53 g/cm³)", "defect": "an oxygen vacancy", "method": "Plane-wave PAW DFT in VASP 6.6.1, with the potentials In_d, Ga_d_GW, Zn, O and H, at 450 eV, in a periodic amorphous cell of about 72 metal atoms, made self-consistent at the one k-point (¼, ¼, ¼). Each run begins with a rough one in PBEsol, which in a charged cell gives a BRMIX warning, as it starts from neutral atoms. Every run is a single point at a structure that r²SCAN relaxed in our DFT code, in a cell that a learned potential had quenched. A defect's structure is a minimum from a search about one site. It needn't be the lowest there, nor its charge the stable one. The cell has one defect for about 100 O, and a uniform background cancels any charge. Its O are matched to the perfect film's by the least movement, which also names any vacant site, and a distance from the defect is from the nearest of that site and its H. r²SCAN and LAK are meta-GGAs, and HSE06 is a screened hybrid. A shift is a core electron's binding energy, as XPS sees it, less its element's mean in the perfect cell. An initial-state shift has no hole, and is that of the depth of r²SCAN's 1s level, for the metals too. A shift with the hole comes from the cost in total energy of taking an electron from one atom's O 1s, In 3d, Ga 2p or Zn 2p shell and out of the cell, while the valence electrons relax, without spin, and the atoms and the other core electrons are held. That cost less the 1s level's depth is set against its mean over eight O, or two atoms of that metal, drawn at random from the perfect cell, and the difference is added to the initial-state shift. A defect's cell is aligned with the perfect one on the levels of the half of the atoms that lie furthest from the defect. The atoms described are any hydroxyl's O, the nearest metal to any H on metal and, where electrons are trapped, the nearby metal or pair of metals whose spheres gain most s electrons in r²SCAN. Beside an H, those must also match the metals that hold the electrons in our DFT code. If that leaves no O or no metal, the most changed one is added, which is that within 4 Å whose 1s level the defect moves most, up or down. In, Ga and Zn count as bonded to O within 2.65, 2.35 and 2.5 Å, and to H within 2.45, 2.2 and 2.25, and H to O within 1.3.", "film's_making": "The film is modelled by 8 cubic, periodic and stoichiometric cells of 168 atoms, with no surface and no hydrogen of their own. A learned potential cooled each from a melt, at 10 K/ps from 1,900 to 700 K, in a swollen box that it then released, which left it less dense, with wider voids. r²SCAN relaxed the cells to zero pressure, though a cube keeps a shear stress of about 1 GPa, and aged them: it put a vacancy (neutral, and +2) or a proton at each O, or a hydride beside each metal atom, relaxed, undid that and relaxed again, and kept any form that was over 0.04 eV lower with no O–O or metal–metal bond. A wider search can still find lower ones. A sputtered or ALD film isn't made so, and its structure may differ.", "known_errors": "An initial-state shift can have the wrong sign beside a defect: in our first 450 or so defects, r²SCAN's hole added 0.4 to 1.0 eV at a hydroxyl, and took 0.3 to 1.0 eV from a metal with trapped electrons, 0.2 ± 0.1 from a hydride's metal and 0.1 ± 0.2 from an O beside a vacancy. Beside a charged defect that was alone, with no free carriers, the shifts would be roughly 0.2 eV higher for each positive charge and lower for each negative one, which can be 100% of them, and that isn't added. The few drawn atoms leave the zero of the shifts with a hole unsure by about 0.04 eV, or 8% of a shift of 0.5 eV. In five defects' cells, a cutoff of 600 eV or four k-points moved r²SCAN's shifts by at most 0.01 eV, or 2% of their mean size. Between gases, such shifts were within about 5% of those of PySCF with all electrons, though each metal had only two or three gases. No larger cell was tried, and no second code has repeated a film.", "lab_check": "Against hydroxyls' measured O 1s shifts in eight crystalline hydroxides and oxyhydroxides, r²SCAN's were 14% (0.16 eV) off on average, mostly too small, which passes our bar of 25%. LAK's and HSE06's were 12% off. In amorphous InGaZnO₄, ZnGa₂O₄ and ZnAl₂O₄, seven separations of O 1s from a metal's line, less the same in that metal's own oxide, were 92% (0.23 eV) off in r²SCAN, which misses that bar, though the sources themselves scatter by 0.1 to 0.3 eV. The shifts of metal–metal bonds in GaSe and InSe had the right sign and were 33% too small, but are too few for a test. No shift at a vacancy or a hydride was checked.", "series": "XPS shifts: oxygen vacancies in amorphous InGaZnO₄ of low density (5.53 g/cm³)", "cell": {"name": "cell 3, site 129", "atoms_with_no_defect": "In24 Ga24 Zn24 O96", "side_Å": 13.13, "film's_density_g/cm³": 5.53}, "charge": "+2", "metals_about_the_vacant_site_in_the_perfect_film": "Ga2Zn3", "atoms_within_4_Å_of_the_defect_or_described_below,_by_their_numbers_in_this_cell,_xyz_in_Å": "the vacant site: 0.00 0.00 0.00; Zn 58: 1.38 1.61 0.15; O 98: -2.16 -0.44 -0.14; Ga 43: -1.42 0.34 -1.70; Zn 57: -1.68 0.95 1.36; Zn 67: -1.32 -1.87 0.76; O 115: -0.19 2.20 1.08; O 85: -0.07 -0.61 -2.47; O 159: 2.04 0.89 -1.45; O 132: -0.94 -0.55 2.47; O 149: 1.73 -2.08 -0.28; Ga 46: 1.68 -1.05 -1.93; O 112: -1.63 2.14 -1.32; O 113: 2.21 1.46 1.93; In 21: 0.83 0.35 3.17; O 74: -0.47 -3.23 1.57; O 138: 2.20 -1.21 2.73; Zn 63: -1.22 3.53 0.11; O 89: -1.05 -3.26 -1.59; In 8: 1.60 -3.03 1.86", "about_this_form": ["The film doesn't go back once this defect is undone, so its changes include a lasting rearrangement."], "atoms": [{"line": "O 1s of atom 98", "is": "the most changed O within 4 Å", "neighbours_(and_how_many_O_each_metal_has)": "Zn at 1.88 Å (3 O), Ga at 1.89 Å (4 O), Zn at 2.07 Å (4 O), Zn at 2.09 Å (4 O)", "from_the_defect_Å": 2.21, "in_the_perfect_film": "Ga at 1.89 Å (5 O), Zn at 1.93 Å (4 O), Zn at 1.95 Å (4 O), Zn at 2.20 Å (5 O)", "moved_from_there_Å": 0.3, "initial-state_shift_in_r²SCAN_eV": 1.12, "of_which_the_change_from_the_perfect_film_eV": 0.94, "shift_with_the_hole_eV": {"r²SCAN": 1.09, "LAK": 1.09, "HSE06": 1.11}}, {"line": "Zn 2p of atom 67", "is": "the most changed metal within 4 Å", "neighbours": "O at 1.80, 1.88 and 2.20 Å; nearest metal Zn at 2.90 Å", "from_the_defect_Å": 2.41, "in_the_perfect_film": "O at 1.84, 1.95, 2.06 and 2.15 Å; nearest metal Zn at 2.70 Å", "moved_from_there_Å": 0.34, "initial-state_shift_in_r²SCAN_eV": 1.13, "of_which_the_change_from_the_perfect_film_eV": 0.87, "shift_with_the_hole_eV": {"r²SCAN": 0.94, "LAK": 0.95, "HSE06": 0.98}}], "other_atoms_within_4_Å": {"columns": "the atom (and its neighbours), its distance from the defect in Å, its initial-state shift in r²SCAN, and the change in that from the perfect film, in eV", "rows": ["Zn 58 (3 O, was 4 O) 2.13 0.97 0.58", "Ga 43 (4 O, was 5 O) 2.24 0.31 0.29", "Zn 57 (4 O, was 5 O) 2.36 0.16 0.07", "O 115 (InZn3) 2.46 0.13 0.26", "O 85 (InGa2) 2.55 0.39 0.17", "O 159 (GaZn3) 2.66 0.67 -0.13", "O 132 (In2Zn2) 2.70 0.42 0.24", "O 149 (In3Ga) 2.72 0.12 -0.51", "Ga 46 (5 O, was 4 O) 2.77 0.44 -0.03", "O 112 (Ga2Zn) 3.00 -0.10 0.11", "O 113 (In3Zn) 3.28 0.14 0.06", "In 21 (5 O) 3.29 0.24 0.03", "O 74 (In2Zn) 3.63 -0.32 0.14", "O 138 (In3Zn) 3.71 0.24 -0.03", "Zn 63 (4 O) 3.73 -0.21 0.10", "O 89 (In3) 3.77 0.09 0.07", "In 8 (6 O) 3.90 0.20 0.01"]}, "initial-state_shifts_in_r²SCAN_of_the_cell's_95_O": {"mean_change_from_the_perfect_film_of_the_11_within_4_Å_eV": 0.12, "greatest_eV": {"here": 1.12, "at_the_same_sites_in_the_perfect_film": 0.8}, "number_over_+0.8_eV": {"here": 1, "at_the_same_sites_in_the_perfect_film": 1}}, "rough_addition_to_the_shifts_beside_the_defect_if_it_were_alone,_with_no_background_or_free_carriers,_as_a_point_charge_in_the_film's_calculated_static_permittivity_eV": 0.46, "mean_seconds_for_one_hole_on_16_vCPUs,_with_the_last_two_starting_from_r²SCAN's_orbitals": {"the start in PBEsol": 290, "r²SCAN": 486, "LAK": 488, "HSE06": 2708}, "run_times": ["r²SCAN ground state, with core levels and field gradients, in VASP, 2 runs (167 to 168 atoms): 487 to 896 s each on 16 vCPUs (AMD EPYC).", "single points with a core hole in r²SCAN, then LAK, then HSE06, in VASP, 2 runs (167 atoms): 3,308 to 4,638 s each on 16 vCPUs (AMD EPYC, Intel Xeon).", "LAK ground state, with core levels and field gradients, in VASP (167 atoms): 938 s on 16 vCPUs (Intel Xeon).", "HSE06 ground state, with core levels and field gradients, in VASP (167 atoms): 2,600 s on 16 vCPUs (Intel Xeon)."]}